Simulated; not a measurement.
{"formula": "Y4PtSe3", "space_group": "I4/mmm", "property": "band gap", "method": {"name": "HSE06, without phonons or spin–orbit coupling", "program": "dft", "known_error": "In our tests HSE06 left no gap in two magnets that are measured to have one of about 1 eV or more."}, "notes": ["The calculation keeps the crystal's symmetry, so it could miss a gap that needs orbitals or charges to order, or atoms to pair."], "caution": "The crystal's structure or ground state is in some doubt; see the notes after the results.", "values": {"band_gap_eV": 0.0, "sizes_of_the_largest_moments_within_atomic_spheres_μB": {"Y": 0.15}}, "structure": {"cell": {"a": 5.803, "c": 11.56}, "sites": [["Y", "4c", 0, 0.5, 0], ["Y", "4e", 0, 0, 0.2405], ["Pt", "2a", 0, 0, 0], ["Se", "2b", 0, 0, 0.5], ["Se", "4d", 0, 0.5, 0.25]], "relaxed_in": "r²SCAN", "starting_structure": "a calculated one, made by putting other elements into a structure from the Materials Project or the Crystallography Open Database and relaxing it with the learned potential PET-OMat"}, "ground_state": {"method": "r²SCAN", "program": "dft", "energy_above_hull_meV_per_atom": 67, "band_gap_eV": 0.0, "band_gap_with_spin_orbit_eV": 0.0, "magnetic_order": "ferromagnetic", "kind_of_order_is_decided_in_this_method": false}, "notes_on_the_results": {"notes": ["Neither spin has a gap at the Fermi level in HSE06.", "The remaining notes are on the crystal's structure and ground state.", "The magnetic order is undecided, since the lowest states are too close to rank with confidence. DFT often gives a metal weak moments that the real one lacks, so this one's may not be real."]}, "run_times": {"this_property": ["HSE06 single point with band energies (8 atoms, 75 k-points, bands at 10 k-points, spin-polarised): 5.8 min on 16 vCPUs (AMD EPYC).", "PBEsol+U single point (8 atoms, 16 k-points, spin-polarised): 10 s on 4 vCPUs (Intel Xeon).", "HSE06 single point (8 atoms, 75 k-points, spin-polarised): 51 s on 16 vCPUs (AMD EPYC).", "Together these used 1.8 vCPU-hours."]}}